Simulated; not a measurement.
{"formula": "YZr2Zn3", "space_group": "P4/mmm", "property": "plasma frequency and Fermi velocity", "method": {"name": "r²SCAN", "program": "The DFT code and BoltzTraP2 26.3.1", "known_error": "In our tests on 28 metals, its plasma frequencies missed the measured ones by 13% in the median and were mostly too high, most of all in the magnets Fe and FeSn, at 1.7 and 2.6 times the measured."}, "notes": ["BoltzTraP2 interpolated the bands from 424 irreducible k-points. The sums over the Fermi surface are at 300 K, without spin–orbit coupling. The plasma frequency is Drude's, unscreened. All electrons are taken to have one mean free path λ, which isn't calculated. Correlations that make electrons heavier are left out."], "values": {"plasma_frequency_eV": 2.77, "rms_fermi_velocity_1e5_m_per_s": 3.12, "resistivity_times_mean_free_path_1e-16_ohm_m2": 21.5, "lowest_plasma_frequency_eV": 2.53, "highest_plasma_frequency_eV": 2.88, "resistivity_times_mean_free_path_along_best_axis_1e-16_ohm_m2": 20.5, "resistivity_times_mean_free_path_along_worst_axis_1e-16_ohm_m2": 23.9}, "structure": {"cell": {"a": 3.402, "c": 10.16}, "sites": [["Y", "1a", 0, 0, 0], ["Zr", "2g", 0, 0, 0.3404], ["Zn", "1d", 0.5, 0.5, 0.5], ["Zn", "2h", 0.5, 0.5, 0.1865]], "relaxed_in": "r²SCAN", "starting_structure": "a calculated one from the Alexandria database"}, "ground_state": {"method": "r²SCAN", "program": "dft", "energy_above_hull_meV_per_atom": 23, "magnetic_order": "none"}, "notes_on_the_results": {"notes": ["The plasma frequency is 2.88 eV in the ab plane and 2.53 along c, with a root mean square of 2.77. On their own k-mesh, these sums have 0.59 states per eV and atom at the Fermi level.", "The resistivity times λ is 20.5 × 10⁻¹⁶ Ω m² in the ab plane and 23.9 along c, with a harmonic mean of 21.5."]}, "run_times": {"this_property": ["r²SCAN single point with band energies, 2 runs (6 atoms, 384 k-points): 11 s (bands at 72 k-points) and 12 s (bands at 180 k-points) on 4 vCPUs (AMD EPYC).", "r²SCAN single point with band energies, 3 runs (6 atoms, 384 k-points): from 7 s (bands at 320 k-points) to 9 s (bands at 424 k-points) on 16 vCPUs (AMD EPYC), summing to 24 s.", "BoltzTraP2, band interpolation and Boltzmann transport, 3 runs (6 atoms): from 4 s (6 bands, 72 irreducible k-points) to 4 s (6 bands, 424 irreducible k-points) on 4 vCPUs (AMD EPYC), summing to 12 s.", "Together these used 8.7 vCPU-minutes."]}}